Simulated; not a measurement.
{"formula": "NaCa2Si3O8(OH)", "space_group": "P-1", "property": "point defect", "of": {"defect": "O vacancy", "site": ["O", "2i", 0.0405, 0.9946, 0.1858]}, "method": {"name": "HSE06 supercell at one k-point, with the atoms held where r²SCAN left them after a search in PBEsol, and corrected for its size", "program": "VASP 6.6.1, with our DFT code for the band gap and the permittivities, and pydefect 0.10.1 for the correction", "known_error": "Seven anion vacancies' levels were 0.5 eV from measured ones on average."}, "notes": ["Charges from +2 to 0 were calculated, in a supercell of 96 atoms whose images lie 10.0 Å apart. There, at one mean-value k-point, away from Γ, VASP relaxed seven defect structures with PBEsol, and then, with r²SCAN, the best at each charge that the defect held. A relaxation stops, often at its first step in the second functional, once it is predicted to gain under 4 meV more in the first or 8 meV in the second, and that gain is counted. One that runs out of steps may have up to 50 meV left. The size correction (after Kumagai and Oba) uses a static permittivity of 5.9 to 8.0 by axis. Of three sites it is on the one that is lowest at a charge of +2, by 0.61 and 0.92 eV in PBEsol. Its other charges were started only there, and on another site its levels may differ. Of the nine sites that O has, only three were calculated.", "Only the nearest neighbours are listed, so longer bonds may be left out.", "The remaining notes are on the crystal's structure and ground state.", "The gap in r²SCAN is typically 20 to 30% too narrow, by our tests."], "caution": "Some of these results are doubtful; see the notes after them.", "values": {"host_band_gap_eV": 6.76, "stable_charges": [2, 0], "further_charges_may_be_stable": true, "transition_levels": [{"charges": "+2/0", "above_valence_band_eV": 2.71, "below_conduction_band_eV": 4.05}]}, "structure": {"cell": {"a": 7.027, "b": 7.033, "c": 7.971, "alpha": 102.44, "beta": 95.27, "gamma": 90.71}, "sites": [["Na", "2i", 0.1579, 0.2444, 0.4459], ["Ca", "2i", 0.3572, 0.9049, 0.1441], ["Ca", "2i", 0.3588, 0.4159, 0.1528], ["H", "2i", 0.032, 0.1354, 0.1639], ["Si", "2i", 0.1536, 0.5466, 0.784], ["Si", "2i", 0.1637, 0.0989, 0.7797], ["Si", "2i", 0.3552, 0.7645, 0.5486], ["O", "2i", 0.0405, 0.9946, 0.1858], ["O", "2i", 0.0431, 0.3464, 0.1808], ["O", "2i", 0.1137, 0.3085, 0.7346], ["O", "2i", 0.2256, 0.5895, 0.6022], ["O", "2i", 0.2263, 0.9644, 0.5986], ["O", "2i", 0.3224, 0.6038, 0.9388], ["O", "2i", 0.3267, 0.1125, 0.936], ["O", "2i", 0.3746, 0.7132, 0.3458], ["O", "2i", 0.4461, 0.2028, 0.3296]], "relaxed_in": "r²SCAN", "starting_structure": "a measured one from the Crystallography Open Database"}, "ground_state": {"method": "r²SCAN", "program": "our DFT code", "energy_above_hull_meV_per_atom": 0, "magnetic_order": "none"}, "notes_on_the_results": {"notes": ["VASP then ran HSE06 on three of the defect's structures and on the perfect cell, with the atoms held. Those are the states that were stable in r²SCAN or might become so, and the hybrid hasn't tested any other charge. The valence-band top is the perfect cell's highest level, moved by r²SCAN's step from its k-point to the true top, and the gap of 6.8 eV is HSE06's by our DFT code.", "As the Fermi level rises through the gap, the defect's charge goes from +2 to 0. (+2/0) lies 2.71 eV above the valence-band top and 4.05 eV below the conduction-band bottom. It takes more than one electron at once (negative U), and there the charge +1 lies 2.56 eV higher. No negative state was found to be stable in the gap.", "Counting from the valence-band top, the study from r²SCAN's energies, in the same gap, has (+2/0) at 2.60 eV.", "At a charge of +2, one Si atom nearby moves 1.4 Å away from the site, and then has 4 O at 1.59 to 1.77 Å. At a charge of 0, one H atom nearby moves 1.2 Å, into the empty site, and then has 1 Si at 1.48 Å.", "No run was made at a negative charge, since the search stops where PBEsol shows no level of the defect's own for more electrons, so such a state isn't ruled out.", "HSE06 often makes so wide a gap too narrow, by a few tenths of an eV or, in the widest, by over 2 eV, so levels may lie further from one edge or both than is given, and one just inside the true gap may be missed."]}, "run_times": {"this_property": ["Our DFT code, r²SCAN single point (32 atoms, 24 k-points): 13 s on 4 vCPUs (Intel Xeon 6975P-C).", "Our DFT code, HSE06 single point with band energies (32 atoms, 18 k-points, bands at 3 k-points): 2.7 min on 16 vCPUs (AMD EPYC).", "Our DFT code, r²SCAN single point with band energies (32 atoms, 48 k-points, bands at 4 k-points): 10 s on 16 vCPUs (AMD EPYC).", "Our DFT code, r²SCAN DFPT Γ-point phonons, permittivity and Born charges with their ground state (32 atoms, 24 k-points, further k-points of its own for the field's response): 69 s on 16 vCPUs (AMD EPYC).", "pydefect, finite-size charge corrections, 10 runs: 2 to 4 s each on 4 vCPUs (AMD EPYC), summing to 29 s.", "Its runs, timed or not, include those on the perfect crystal, and the semilocal search for the defect's structures."]}}